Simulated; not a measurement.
{"formula": "Sr2Ni3AgSb4", "space_group": "P-4m2", "property": "Bader charges", "method": {"name": "r²SCAN, with Bader's analysis of the density", "program": "our DFT code", "known_error": "In our tests on over 100 crystals, our DFT code's and VASP's mean charges of an element differed by 0.01 e in the median, and by about 0.3 e at most, in perchlorates, where our DFT code's match a calculation with all the electrons."}, "notes": ["Sites are numbered by element in the order of the structure's list, and are given only where an element's atoms differ by 0.05 e or more.", "A Bader charge is not an oxidation state: in a salt it's usually smaller, and in an alloy it also counts how the atoms share the space.", "Our own script averages the atoms' charges, and gives any maximum of the density on a bond between two like atoms of a non-metal or metalloid to those atoms.", "Electrons between the atoms, as in an electride, count as an atom's unless the density has a maximum there.", "The values leave out spin–orbit coupling."], "values": {"mean_charges_e": {"Sr": 1.4, "Ni": -0.32, "Ag": -0.28, "Sb": -0.39}, "charges_of_unlike_sites_e": {"Ni1": -0.18, "Ni2": -0.39, "Sb1": -0.22, "Sb2": -0.22, "Sb3": -0.56}, "mean_basin_volumes_Å3": {"Sr": 18.9, "Ni": 16.6, "Ag": 20.9, "Sb": 27.4}}, "structure": {"cell": {"a": 4.565, "c": 10.47}, "sites": [["Sr", "2g", 0, 0.5, 0.2486], ["Ni", "1a", 0, 0, 0], ["Ni", "2g", 0, 0.5, 0.6149], ["Ag", "1b", 0.5, 0.5, 0], ["Sb", "1c", 0.5, 0.5, 0.5], ["Sb", "1d", 0, 0, 0.5], ["Sb", "2g", 0, 0.5, 0.8578]], "relaxed_in": "r²SCAN", "starting_structure": "a calculated one from the Alexandria database"}, "ground_state": {"method": "r²SCAN", "program": "our DFT code", "energy_above_hull_meV_per_atom": 56, "magnetic_order": "none"}, "run_times": {"this_property": ["Our DFT code, r²SCAN single point with Bader charges (10 atoms, 384 k-points): 54 s on 4 vCPUs (AMD EPYC)."]}}